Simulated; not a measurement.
{"step": "Ru(CH3C(CH)C(CH2)CH3)(CO)3* → Ru(CO)3* + CH3C(CH)C(CH2)CH3*", "face": "RuAl(110)", "about": "Part of a network of reactions for the thermal atomic layer deposition of RuAl on itself. The slab was cut from the crystal at rev-vdW-DF2's lattice (a = 2.993 Å), and is 6.3 Å thick, with its lowest 50% of atoms held and Al and Ru outermost. In rev-vdW-DF2 its surface energy is 42% above that of the lowest face that was tried, (100), at chemical potentials midway between those of the film's equilibria with its two neighbouring solids. In rev-vdW-DF2's tests of this slab with Cl, CO and an adatom, a finer k-mesh than the energies' moved an energy of adsorption by up to 0.007 eV (0.4%), a wider cell (where the site was the same) by 0.01 eV (0.6%), and more held layers by 0.05 eV (2.7%), where the percentages are of those energies' mean size. The clean slab has no moment in rev-vdW-DF2, but r²SCAN+rVV10 has a magnetic state that is 1 meV an atom lower, which isn't used.", "method": "Plane-wave PAW DFT in our DFT code. rev-vdW-DF2 made the structures and vibrations, from starts that learned potentials proposed, and r²SCAN+rVV10, optB88-vdW and RPBE are single points on those structures. optB88-vdW is close kin to rev-vdW-DF2, so their agreement shows little, and RPBE has no dispersion, so it binds large fragments too weakly. A star marks what is adsorbed. Each fragment is alone in its cell on a clean face, where a film that grows is crowded and rough. Energies are electronic, with no zero-point energy unless they say so. The slab is Al56Ru56, with its lowest 56 atoms held, in a cell of 1.77 nm² by 25 Å, with a dipole correction. Its k-mesh is 2×2 shifted for structures and 3×3 shifted for energies, which are extrapolated from a Gaussian smearing of 0.2 eV. Each energy had a search for lower electronic states. rev-vdW-DF2's also tested for a magnet, and the other methods have spin only where it found one. Wavenumbers are with the slab held still, so by the reduced mass the stretch of a bond to one of its atoms is too low, by up to about half where that atom is much the lighter. Reactants and products are each at their lowest found, and apart, from runs that aren't among those timed here. Atoms count as bonded within 1.22 times the sum of their covalent radii plus 0.1 Å, and hollows of different stacking aren't told apart.", "search": "The learned potential PET-MAD began 32 scans, and refined the lowest, which it also tried at 24 other places. Another learned potential climbed from 32 copies of the lowest tops. A second search began from a low pose of Ru(CH3C(CH)C(CH2)CH3)(CO)3* that DFT had relaxed. DFT tried 1 of the lowest paths, and a lower one may exist. Moves between sites and conformers are taken to be faster than the step. One calculator jumped between all these structures, which is the likely cause of any warning on its trajectory's energy.", "known_errors": ["Against 15 barriers of small molecules on Ru, Rh, Ir and NiAl, derived from measurements (three are those of functionals that match molecular beams, one of them RPBE), the mean absolute error was 0.41 eV (46% of the mean size) in rev-vdW-DF2, 0.50 (55%) in r²SCAN+rVV10, 0.35 (39%) in optB88-vdW and 0.16 (18%) in RPBE. On average rev-vdW-DF2 put the 7 from the gas 0.56 eV (77%) too low, the 5 splittings on the surface 0.29 eV (31%) too low and the 3 recombinations 0.28 eV (22%) too high. In rev-vdW-DF2, 29 differences between them of over 0.2 eV (0.87 on average) were 58% off, and 86% had the right sign. So rev-vdW-DF2 missed our pass mark (0.2 eV and 25%, with differences under 50% off and 85% right in sign). RPBE met it. Trends between faces are barely tested. No measured case had a halogen, a precursor or a large ligand, or was on Mo or a silicide.", "In all 26 whole reactions that were checked against tabulated enthalpies (of metal halides, carbonyls and RuO₄), all four methods put the way from the gaseous precursor to the film too far uphill, by a mean 1.6 to 1.9 eV a molecule (47% to 57% of the mean size). Their spread doesn't show this error, and how it's shared among the steps is unknown.", "A random 162 steps were searched again on PET-MAD alone, about three times as hard and from another seed. In rev-vdW-DF2 its top was over 0.1 eV lower (about 14% of a typical barrier) in 24, and that much higher in 11. Only 10 of the lower ones were converged saddles that lead to the products, and those were at most 0.5 eV lower.", "As a test of the program alone, VASP made r²SCAN+rVV10 single points on the same structures for 1099 steps of smaller fragments without spin. Its barriers differed from our DFT code's by a mean 0.004 eV (0.6% of their mean size), and by at most 0.03."], "outcome": "The top is a saddle that was converged on DFT's forces, with a negative curvature along its mode. DFT relaxations from its two sides gave the structures before and after it. Those could stop at 0.05 eV/Å, so either may be a shelf and no true minimum.", "top_above_the_reactants_eV": {"rev-vdW-DF2": 0.97, "r²SCAN+rVV10": 1.05, "optB88-vdW": 0.95, "RPBE": 0.74, "range": "0.31 eV, 33% of their mean size (0.10 eV without RPBE)"}, "reaction_energy_eV": {"rev-vdW-DF2": -0.28, "r²SCAN+rVV10": -0.55, "optB88-vdW": -0.13, "RPBE": -0.14, "range": "0.42 eV, 153% of their mean size (0.42 eV without RPBE)", "signs": "agree"}, "rates": {"about": "By transition-state theory, at kT/h over the highest in free energy of the top and the two sides, with no tunnelling, diffusion or count of equivalent paths. Where two fragments meet, a constant is per site, and is to be multiplied by both coverages. The adsorbate's atoms vibrate harmonically on a rigid slab, with imaginary modes and those under 50 cm⁻¹ raised to that, which understates the entropy of what is loosely bound.", "°C": [200, 300, 400], "forward": {"rev-vdW-DF2_zero_point_change_to_the_top_eV": -0.14, "rev-vdW-DF2_prefactor_over_the_top_at_300_°C_per_s": "9.0e+13", "log10_rate_constant_per_s": {"rev-vdW-DF2": [5.1, 6.7, 7.9], "r²SCAN+rVV10": [4.2, 6.0, 7.2], "optB88-vdW": [5.3, 6.9, 8.0], "RPBE": [7.5, 8.7, 9.5], "range": [3.3, 2.7, 2.3], "range_without_RPBE": [1.1, 0.9, 0.8]}}, "backward": {"rev-vdW-DF2_zero_point_change_to_the_top_eV": -0.06, "rev-vdW-DF2_prefactor_over_the_top_at_300_°C_per_s": "2.8e+14", "log10_rate_constant_per_s": {"rev-vdW-DF2": [1.8, 4.1, 5.7], "r²SCAN+rVV10": [-2.0, 0.9, 3.0], "optB88-vdW": [3.6, 5.6, 6.9], "RPBE": [5.6, 7.2, 8.3], "range": [7.6, 6.3, 5.3], "range_without_RPBE": [5.6, 4.7, 3.9]}}}, "in_rev-vdW-DF2": {"apart": {"Ru(CH3C(CH)C(CH2)CH3)(CO)3*": "Ru to 2 Al and 2 Ru; C to 1 Ru (×4); C to 1 Al and 2 Ru (×2); O to 1 Ru (×2)", "Ru(CO)3*": "Ru to 2 Al and 2 Ru; C to 1 Al and 2 Ru (×3); O to 1 Ru", "CH3C(CH)C(CH2)CH3*": "C to 1 Al and 2 Ru; C to 1 Ru (×2); C to 1 Al and 1 Ru"}, "along_the_path": {"before": {"eV_against_the_top_on_the_structures_mesh": -0.63, "parting_Ru1–C2_Å": 2.17, "bonded": "Ru to 1 Al and 2 Ru; C to 1 Al and 2 Ru (×2); H to 1 Ru; C to 1 Ru (×4)"}, "top": {"eV_against_the_top_on_the_structures_mesh": 0.0, "parting_Ru1–C2_Å": 2.62, "bonded": "Ru to 1 Al and 2 Ru; C to 1 Al and 2 Ru (×2); C to 1 Ru (×4)"}, "after": {"eV_against_the_top_on_the_structures_mesh": -0.53, "parting_Ru1–C2_Å": 3.76, "bonded": "Ru to 2 Al and 2 Ru; C to 1 Al and 2 Ru; C to 1 Ru (×5)"}}, "at_the_top": {"bonds_to_the_slab_Å": {"Ru1–Al(s)": [2.53], "Ru1–Ru(s)": [2.69, 2.75], "C2–Ru(s)": [2.12, 2.19], "C2–Al(s)": [2.16], "C4–Ru(s)": [2.26], "C9–Ru(s)": [2.23], "C10–Ru(s)": [2.24, 2.48], "C10–Al(s)": [2.46], "C17–Ru(s)": [2.02], "C21–Ru(s)": [2.1]}, "own_bonds_Å": {"Ru1–H3": 1.87, "C2–H3": 1.21, "C2–C4": 1.47, "C4–C5": 1.51, "C4–C9": 1.43, "C9–C10": 1.46, "C9–C13": 1.51, "Ru1–C17": 2.11, "C17–O18": 1.19, "Ru1–C19": 1.89, "C19–O20": 1.16, "Ru1–C21": 2.02, "C21–O22": 1.19}, "bader_charge_e": -1.77, "bader_charges_e": {"Ru1": 0.23, "C2": -0.68, "C4": -0.05, "C5": 0.01, "C9": -0.06, "C10": -0.36, "C13": 0.01, "C17": 0.66, "O18": -1.12, "C19": 0.9, "O20": -1.11, "C21": 0.68, "O22": -1.11}, "work_function_eV": {"clean": 4.91, "with_it": 5.03}, "d_band_centre_of_the_bonded_atoms_when_clean_eV": -0.83, "largest_move_of_a_slab_atom_Å": 0.29, "wavenumbers_cm-1": "117i 43 52 56 64 91 92 100 137 159 168 181 190 193 210 214 301 308 312 336 348 374 389 393 399 413 429 430 467 491 499 524 553 629 701 720 903 970 974 993 1014 1046 1064 1117 1171 1259 1326 1348 1360 1375 1409 1419 1429 1441 1714 1742 1782 1957 2597 2915 2925 2942 2969 2983 3016 3020", "structure_Å": "Ru1 0.00 0.00 2.11; C2 1.63 -1.96 1.51; H3 1.61 -0.96 2.18; C4 1.68 -3.19 2.31; C5 2.94 -3.49 3.09; H6 3.38 -4.48 2.87; H7 2.70 -3.48 4.17; H8 3.71 -2.73 2.89; C9 0.58 -4.10 2.41; C10 -0.73 -3.76 1.86; H11 -1.15 -2.79 2.19; H12 -1.49 -4.58 2.05; C13 0.75 -5.39 3.16; H14 -0.08 -6.08 2.95; H15 0.75 -5.18 4.24; H16 1.69 -5.91 2.93; C17 -2.04 -0.56 2.04; O18 -2.88 -0.89 2.81; C19 -0.01 -0.48 3.94; O20 0.01 -0.86 5.03; C21 1.26 1.58 2.12; O22 1.86 2.28 2.88; Al(s) 0.70 -0.92 -0.15; Ru(s) 0.79 1.68 0.08; Ru(s) -1.78 -0.08 0.10; Ru(s) 0.82 -3.56 0.25; Ru(s) 3.18 -1.82 0.06; Al(s) -1.70 -2.64 -0.10; Ru(s) -1.61 -5.22 0.04"}}, "notes": ["Whatever has over nine atoms other than H is in a wider cell than the rest. Each energy is taken against its own cell's clean slab."], "run_times": ["a search for a fragment's poses with the learned potential PET-MAD (134 atoms): 2,250 s on 16 vCPUs (Intel Xeon).", "a search for a step's saddles with the learned potential PET-MAD, 2 runs (134 atoms): 2,117 to 3,066 s each on 16 vCPUs (AMD EPYC, Intel Xeon).", "rev-vdW-DF2 search for a saddle and its ends in our DFT code, with the learned potential PET-MAD choosing the steps, 2 runs (134 atoms): 3,270 to 6,766 s each on 16 vCPUs (AMD EPYC).", "rev-vdW-DF2 relaxation of a slab in our DFT code (112 atoms): 59 s on 16 vCPUs (Intel Xeon).", "rev-vdW-DF2 single point on a slab in our DFT code, with a search for lower electronic states, 3 runs (112 to 134 atoms): 43 to 1,091 s each on 16 vCPUs (AMD EPYC, Intel Xeon).", "r²SCAN+rVV10 single point on a slab in our DFT code, with a search for lower electronic states, 2 runs (112 to 134 atoms): 177 to 315 s each on 16 vCPUs (AMD EPYC).", "optB88-vdW single point on a slab in our DFT code, with a search for lower electronic states, 2 runs (112 to 134 atoms): 157 to 302 s each on 16 vCPUs (Intel Xeon).", "RPBE single point on a slab in our DFT code, with a search for lower electronic states, 2 runs (112 to 134 atoms): 69 to 78 s each on 16 vCPUs (AMD EPYC, Intel Xeon).", "searches for saddles and their ends with a learned potential, and not DFT (134 atoms): 38 s on one shared H100.", "rev-vdW-DF2 force constants of an adsorbate by finite differences in our DFT code, 4 runs (134 atoms): 808 to 2,464 s each on 16 vCPUs (AMD EPYC, Intel Xeon)."]}